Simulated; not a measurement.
{"formula": "Fe2OF3", "space_group": "Amm2", "property": "infrared spectrum", "method": {"name": "r²SCAN+U (U = 2.5 eV on Fe), from the harmonic vibrations at Γ and the Born charges, with those charges from Berry phases, and with the electronic permittivity in HSE06", "program": "dft", "known_error": "In our tests of r²SCAN on 200 measured infrared and Raman lines of 41 crystals, half of the frequencies were within 1.6% and nine in ten within 7%, soft ones worst, but no intensity was compared with a measurement; none of those tests was on a magnet."}, "notes": ["In our tests HSE06's electronic permittivity was 5% below the measured one in MnO, and 7 to 25% below PBEsol+U's in four oxides.", "Only a few kinds of bond are examined in naming a mode's motion, so it may also stretch others.", "The lines are at their harmonic, transverse frequencies. Stability away from Γ wasn't calculated. Intensities are areas, averaged over directions and for a mole of the formula as it's written. A relative one has the largest as 100, and is null where symmetry forbids the line. Brackets give the direction of the field that is absorbed. Only the main shares of the kinetic energy are given.", "The remaining notes are on the crystal's structure and ground state.", "In our tests on five chlorides and bromides, the gap in r²SCAN with a U was up to 1.5 eV too narrow. We have tested no fluoride, whose gap may be several eV too narrow.", "r²SCAN+U can choose the wrong magnetic order, or give one to a crystal that really has none."], "caution": "The crystal's structure or ground state is in some doubt; see the notes after the results.", "values": {"infrared_active_lines": 14, "strongest_line_cm-1": 491, "its_intensity_km_per_mol": 879, "total_intensity_km_per_mol": 2919, "highest_polar_longitudinal_frequency_cm-1": 708, "lines": [{"frequency_cm-1": 75, "symmetry": "B2 (∥ b)", "relative_intensity": 0, "raman_active": true, "kinetic_energy": "F 83%, O 16%"}, {"frequency_cm-1": 129, "symmetry": "B1 (∥ a)", "relative_intensity": 10, "raman_active": true, "kinetic_energy": "Fe 78%, F 15%"}, {"frequency_cm-1": 175, "symmetry": "A1 (∥ c)", "relative_intensity": 17, "raman_active": true, "kinetic_energy": "F 76%, Fe 23%"}, {"frequency_cm-1": 182, "symmetry": "B1 (∥ a)", "relative_intensity": 16, "raman_active": true, "kinetic_energy": "F 79%, Fe 21%"}, {"frequency_cm-1": 217, "symmetry": "B2 (∥ b)", "relative_intensity": 20, "raman_active": true, "kinetic_energy": "F 48%, Fe 35%, O 16%"}, {"frequency_cm-1": 277, "symmetry": "A2", "relative_intensity": null, "raman_active": true, "kinetic_energy": "F 100%", "motion": "stretches Fe–F"}, {"frequency_cm-1": 283, "symmetry": "B2 (∥ b)", "relative_intensity": 2, "raman_active": true, "kinetic_energy": "F 54%, Fe 28%, O 18%"}, {"frequency_cm-1": 314, "symmetry": "B2 (∥ b)", "relative_intensity": 15, "raman_active": true, "kinetic_energy": "Fe 62%, O 32%"}, {"frequency_cm-1": 317, "symmetry": "A1 (∥ c)", "relative_intensity": 0, "raman_active": true, "kinetic_energy": "Fe 97%"}, {"frequency_cm-1": 322, "symmetry": "B1 (∥ a)", "relative_intensity": 41, "raman_active": true, "kinetic_energy": "F 72%, Fe 26%", "motion": "stretches Fe–F"}, {"frequency_cm-1": 361, "symmetry": "A1 (∥ c)", "relative_intensity": 7, "raman_active": true, "kinetic_energy": "F 95%", "motion": "stretches Fe–F"}, {"frequency_cm-1": 431, "symmetry": "B2 (∥ b)", "relative_intensity": 46, "raman_active": true, "kinetic_energy": "F 78%", "motion": "stretches Fe–F"}, {"frequency_cm-1": 440, "symmetry": "A1 (∥ c)", "relative_intensity": 38, "raman_active": true, "kinetic_energy": "F 84%", "motion": "stretches Fe–F"}, {"frequency_cm-1": 491, "symmetry": "B1 (∥ a)", "relative_intensity": 100, "raman_active": true, "kinetic_energy": "O 83%", "motion": "stretches Fe–O"}, {"frequency_cm-1": 661, "symmetry": "A1 (∥ c)", "relative_intensity": 20, "raman_active": true, "kinetic_energy": "O 84%", "motion": "stretches Fe–O"}]}, "structure": {"cell": {"a": 3.099, "b": 6.84, "c": 6.568}, "sites": [["Fe", "2a", 0, 0, 0], ["Fe", "2b", 0.5, 0, 0.4594], ["O", "2a", 0, 0, 0.2927], ["F", "2a", 0, 0, 0.6869], ["F", "4e", 0.5, 0.2115, 0.9887]], "relaxed_in": "r²SCAN+U (U = 2.5 eV on Fe)", "starting_structure": "a calculated one from the Alexandria database"}, "ground_state": {"method": "r²SCAN+U", "program": "dft", "energy_above_hull_meV_per_atom": 29, "magnetic_order": "ferrimagnetic"}, "notes_on_the_results": {"notes": ["By symmetry, the optical modes are A2, seen in Raman spectra alone; and 5A1 + 4B1 + 5B2, seen in both Raman and infrared spectra.", "The Born charges, as means over directions and each element's atoms, are 2.99 for Fe, −2.10 for O and −1.29 for F. A line's dipole needn't follow from the mean Born charges, since their principal values run from 2.16 to 4.95 for Fe, from −3.42 to −0.98 for O and from −1.96 to −0.69 for F.", "The remaining notes are on the crystal's structure and ground state.", "In rougher runs, whose k-points may differ, another magnetic order lies only 2.9 meV per Fe above the one that is given, and has a gap in r²SCAN+U that is about 0.5 eV wider."]}, "run_times": {"this_property": ["r²SCAN+U finite-difference Γ-point phonons with their ground state (6 atoms, 192 k-points, spin-polarised): 65 s on 16 vCPUs (AMD EPYC).", "r²SCAN+U single point with Berry-phase polarisation, 17 runs (6 atoms, 360 k-points, spin-polarised): 17 to 58 s each on 4 vCPUs, summing to 9.2 min.", "HSE06 single point (6 atoms, 64 k-points, spin-polarised): 76 s on 16 vCPUs (AMD EPYC).", "HSE06 DFPT permittivity and Born charges with their ground state (6 atoms, 64 k-points, further k-points of its own for the field's response, spin-polarised): 76 s on 16 vCPUs (AMD EPYC).", "Together these used 95 vCPU-minutes."]}}